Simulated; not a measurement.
{"series": "Monolayers with Be as an adatom", "what_changes": "the host", "about": "These values are gathered from the members' own records, and the series may have further members that aren't given here. A pair of members is compared in the methods that have both. The methods disagree on it if two put it in opposite orders, each by more than any stated margin, and it's otherwise too close to tell if one is within that margin. Signs are counted likewise. A percentage is null where the mean size is within the margin. Agreement between methods doesn't show that they're right.", "quantities": [{"quantity": "the neutral defect's formation energy, with every element from its own phase, in eV", "methods_and_checks": ["Plane-wave DFT, of single defects or pairs in free-standing monolayers, in cells of 72 to 252 sites at Γ, with no spin–orbit coupling. Each charge's lowest shape and spin was searched for, and charged cells are corrected to a lone defect. HSE06, r²SCAN+rVV10 and rev-vdW-DF2 are relaxed on their own lattices. The screened hybrid, whose exact exchange follows the sheet's screening, is a single point on HSE06's structure. X_Y is X on a site of Y, v a vacancy, ad an adatom and i an interstitial. The levels missed their lab check, by about 15% of the gap against 12 that were measured on substrates, and ordered those no better than chance. HSE06's type of doping was right in 24 of 26 cases. No formation energy was checked against a measurement."], "members": [{"member": "Be_ad in MoS₂", "HSE06": 2.23, "r²SCAN+rVV10": 2.24, "rev-vdW-DF2": 2.18}, {"member": "Be_ad in WS₂", "HSE06": 2.8, "r²SCAN+rVV10": 2.81, "rev-vdW-DF2": 2.68}, {"member": "Be_ad in WSe₂", "HSE06": 2.96, "r²SCAN+rVV10": 2.97, "rev-vdW-DF2": 2.85}, {"member": "Be_ad in MoSe₂", "note": "At the charge 0 the same atoms were 0.2 eV lower as another defect, in HSE06, which isn't counted.", "HSE06": 2.5, "r²SCAN+rVV10": 2.51, "rev-vdW-DF2": 2.46}, {"member": "Be_ad in MoTe₂", "note": "At the charge 0, r²SCAN+rVV10 has another shape or spin than HSE06, and rev-vdW-DF2 starts from that. At the charge 0 the same atoms were 1.7 eV lower as another defect, in HSE06, which isn't counted.", "HSE06": 2.62, "r²SCAN+rVV10": 2.61}, {"member": "Be_ad in h-BN", "HSE06": 3.67, "r²SCAN+rVV10": 3.76, "rev-vdW-DF2": 3.49}], "agreement": {"margin": 0.1, "all methods": {"on_each_member's_sign": {"agree": 6, "disagree": 0}, "on_each_pair's_order": {"agree": 14, "disagree": 0, "too_close_to_tell": 1}}, "r²SCAN+rVV10 against HSE06": {"on_each_member's_sign": {"agree": 6, "disagree": 0}, "on_each_pair's_order": {"agree": 14, "disagree": 0, "too_close_to_tell": 1}, "mean_difference": 0.02, "mean_absolute_difference_as_percent_of_the_mean_size": 0.8, "mean_absolute_difference_in_changes_between_members_as_percent_of_their_mean_size": 5.7}, "rev-vdW-DF2 against HSE06": {"on_each_member's_sign": {"agree": 5, "disagree": 0}, "on_each_pair's_order": {"agree": 10, "disagree": 0}, "mean_difference": -0.1, "mean_absolute_difference_as_percent_of_the_mean_size": 3.5, "mean_absolute_difference_in_changes_between_members_as_percent_of_their_mean_size": 10.5}}}, {"quantity": "the (+1/0) level, in eV above the middle of each method's own gap", "methods_and_checks": ["Plane-wave DFT, of single defects or pairs in free-standing monolayers, in cells of 72 to 252 sites at Γ, with no spin–orbit coupling. Each charge's lowest shape and spin was searched for, and charged cells are corrected to a lone defect. HSE06, r²SCAN+rVV10 and rev-vdW-DF2 are relaxed on their own lattices. The screened hybrid, whose exact exchange follows the sheet's screening, is a single point on HSE06's structure. X_Y is X on a site of Y, v a vacancy, ad an adatom and i an interstitial. The levels missed their lab check, by about 15% of the gap against 12 that were measured on substrates, and ordered those no better than chance. HSE06's type of doping was right in 24 of 26 cases. No formation energy was checked against a measurement."], "members": [{"member": "Be_ad in MoS₂", "note": "HSE06's gap is 2.22 eV.", "HSE06": 0.17, "screened hybrid": 0.27, "r²SCAN+rVV10": 0.26, "rev-vdW-DF2": 0.2}, {"member": "Be_ad in WS₂", "note": "HSE06's gap is 2.36 eV.", "HSE06": 0.15, "screened hybrid": 0.25, "r²SCAN+rVV10": 0.28, "rev-vdW-DF2": 0.17}, {"member": "Be_ad in WSe₂", "note": "HSE06's gap is 2.08 eV.", "HSE06": 0.05, "screened hybrid": 0.14, "r²SCAN+rVV10": 0.17, "rev-vdW-DF2": 0.06}, {"member": "Be_ad in MoSe₂", "note": "HSE06's gap is 1.98 eV. At the charge 0 the same atoms were 0.2 eV lower as another defect, in HSE06, which isn't counted.", "HSE06": 0.08, "screened hybrid": 0.19, "r²SCAN+rVV10": 0.2, "rev-vdW-DF2": 0.11}, {"member": "Be_ad in MoTe₂", "note": "HSE06's gap is 1.57 eV. At the charge 0, r²SCAN+rVV10 has another shape or spin than HSE06, and rev-vdW-DF2 starts from that. At the charge 0 the same atoms were 1.7 eV lower as another defect, in HSE06, which isn't counted.", "HSE06": 0.05, "screened hybrid": 0.18, "r²SCAN+rVV10": 0.12}, {"member": "Be_ad in h-BN", "note": "HSE06's gap is 5.67 eV.", "HSE06": -1.17, "screened hybrid": -0.86, "r²SCAN+rVV10": -1.29, "rev-vdW-DF2": -1.31}], "agreement": {"margin": 0.1, "all methods": {"on_each_member's_sign": {"agree": 3, "disagree": 0, "too_close_to_tell": 3}, "on_each_pair's_order": {"agree": 5, "disagree": 0, "too_close_to_tell": 10}}, "screened hybrid against HSE06": {"on_each_member's_sign": {"agree": 3, "disagree": 0, "too_close_to_tell": 3}, "on_each_pair's_order": {"agree": 6, "disagree": 0, "too_close_to_tell": 9}, "mean_difference": 0.14, "mean_absolute_difference_as_percent_of_the_mean_size": 50.3, "mean_absolute_difference_in_changes_between_members_as_percent_of_their_mean_size": 17.1}, "r²SCAN+rVV10 against HSE06": {"on_each_member's_sign": {"agree": 3, "disagree": 0, "too_close_to_tell": 3}, "on_each_pair's_order": {"agree": 6, "disagree": 0, "too_close_to_tell": 9}, "mean_difference": 0.0683, "mean_absolute_difference_as_percent_of_the_mean_size": 38.9, "mean_absolute_difference_in_changes_between_members_as_percent_of_their_mean_size": 20.3}, "rev-vdW-DF2 against HSE06": {"on_each_member's_sign": {"agree": 3, "disagree": 0, "too_close_to_tell": 2}, "on_each_pair's_order": {"agree": 5, "disagree": 0, "too_close_to_tell": 5}, "mean_difference": -0.01, "mean_absolute_difference_as_percent_of_the_mean_size": 14.2, "mean_absolute_difference_in_changes_between_members_as_percent_of_their_mean_size": 12.9}}}, {"quantity": "the (0/-1) level, in eV above the middle of each method's own gap", "methods_and_checks": ["Plane-wave DFT, of single defects or pairs in free-standing monolayers, in cells of 72 to 252 sites at Γ, with no spin–orbit coupling. Each charge's lowest shape and spin was searched for, and charged cells are corrected to a lone defect. HSE06, r²SCAN+rVV10 and rev-vdW-DF2 are relaxed on their own lattices. The screened hybrid, whose exact exchange follows the sheet's screening, is a single point on HSE06's structure. X_Y is X on a site of Y, v a vacancy, ad an adatom and i an interstitial. The levels missed their lab check, by about 15% of the gap against 12 that were measured on substrates, and ordered those no better than chance. HSE06's type of doping was right in 24 of 26 cases. No formation energy was checked against a measurement."], "members": [{"member": "Be_ad in MoS₂", "note": "HSE06's gap is 2.22 eV. At the charge -1 the carrier is lower when spread over the cell in HSE06 and r²SCAN+rVV10, where a higher state that holds it is counted.", "HSE06": 1.51, "screened hybrid": 1.47, "r²SCAN+rVV10": 1.37, "rev-vdW-DF2": 1.45}, {"member": "Be_ad in WS₂", "note": "HSE06's gap is 2.36 eV.", "HSE06": 1.47, "screened hybrid": 1.41, "r²SCAN+rVV10": 1.32, "rev-vdW-DF2": 1.2}, {"member": "Be_ad in WSe₂", "note": "HSE06's gap is 2.08 eV. At the charge -1, r²SCAN+rVV10 has another shape or spin than HSE06, and rev-vdW-DF2 starts from that.", "HSE06": 1.12, "screened hybrid": 1.09, "r²SCAN+rVV10": 1.03, "rev-vdW-DF2": 0.94}, {"member": "Be_ad in MoSe₂", "note": "HSE06's gap is 1.98 eV. At the charge 0 the same atoms were 0.2 eV lower as another defect, in HSE06, which isn't counted.", "HSE06": 1.05, "screened hybrid": 1.06, "r²SCAN+rVV10": 1.0, "rev-vdW-DF2": 0.97}, {"member": "Be_ad in MoTe₂", "note": "HSE06's gap is 1.57 eV. At the charge 0, r²SCAN+rVV10 has another shape or spin than HSE06, and rev-vdW-DF2 starts from that. At the charge 0 the same atoms were 1.7 eV lower as another defect, in HSE06, which isn't counted.", "HSE06": 0.65, "screened hybrid": 0.69, "r²SCAN+rVV10": 0.73}, {"member": "Be_ad in h-BN", "note": "No such level was found in or near the gap."}], "agreement": {"margin": 0.1, "all methods": {"on_each_member's_sign": {"agree": 5, "disagree": 0}, "on_each_pair's_order": {"agree": 8, "disagree": 0, "too_close_to_tell": 2}}, "screened hybrid against HSE06": {"on_each_member's_sign": {"agree": 5, "disagree": 0}, "on_each_pair's_order": {"agree": 8, "disagree": 0, "too_close_to_tell": 2}, "mean_difference": -0.016, "mean_absolute_difference_as_percent_of_the_mean_size": 3.1, "mean_absolute_difference_in_changes_between_members_as_percent_of_their_mean_size": 11.7}, "r²SCAN+rVV10 against HSE06": {"on_each_member's_sign": {"agree": 5, "disagree": 0}, "on_each_pair's_order": {"agree": 8, "disagree": 0, "too_close_to_tell": 2}, "mean_difference": -0.07, "mean_absolute_difference_as_percent_of_the_mean_size": 8.8, "mean_absolute_difference_in_changes_between_members_as_percent_of_their_mean_size": 25.7}, "rev-vdW-DF2 against HSE06": {"on_each_member's_sign": {"agree": 4, "disagree": 0}, "on_each_pair's_order": {"agree": 4, "disagree": 0, "too_close_to_tell": 2}, "mean_difference": -0.148, "mean_absolute_difference_as_percent_of_the_mean_size": 11.5, "mean_absolute_difference_in_changes_between_members_as_percent_of_their_mean_size": 42.2}}}]}